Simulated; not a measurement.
{"material": "Al₀.₉₃₇₅Ga₀.₀₆₂₅N/Al₀.₃₇₅Ga₀.₆₂₅N on Al₀.₃₇₅Ga₀.₆₂₅N(0001)", "family": "junctions of wurtzite nitrides and oxides", "design": {"substrate": "Al0.375Ga0.625N", "face": "0001", "first": "Al0.9375Ga0.0625N", "second": "Al0.375Ga0.625N"}, "junction": "Al₀.₉₃₇₅Ga₀.₀₆₂₅N/Al₀.₃₇₅Ga₀.₆₂₅N on Al₀.₃₇₅Ga₀.₆₂₅N(0001)", "substrate": "Al0.375Ga0.625N", "face": "0001", "method": "VASP. Each layer is strained to the substrate's lattice and relaxed in r²SCAN+rVV10. Its band edges are HSE06's, plus the shift that spin–orbit coupling gives the valence edge in r²SCAN. A superlattice of the two, relaxed in r²SCAN, lines them up. An alloy's conduction edge is the centre of its lowest unfolded valley.", "check_against_measurements": {"summary": "Against ten measured wurtzite junctions, all with GaN or ZnO as one side, changes in the barrier for holes were worse than predicting none. That comes from ScAlN on GaN, which missed a second-hand value (Jin et al., 2020, as quoted by Lonergan et al., 2026) by 0.79 eV. Our DFT code gives the same barrier within 0.01, and the cause is unchecked. Scandium was left out of these rules after that was seen. The other nine missed by 0.07 on average, where their measured barriers average only 0.11 and none is over 0.25, so they miss the bar too. Of four barriers for electrons, two came out at about half the measured value, and one at over twice it. Larger barriers are unchecked, and the gaps weren't scored.", "properties": {"barrier for electrons": {"bar": "missed, with only four measured junctions against the six needed, which were 0.18 eV off on barriers that average 0.33", "least_change_taken_as_resolved": "0.35 eV"}, "barrier for holes": {"bar": "missed, with an error in a change of 0.25 eV, or 0.09 without one junction with scandium, where predicting no change has 0.17 and the bar is half of that", "least_change_taken_as_resolved": "0.35 eV"}}, "failed": {"barrier for holes, counting one junction with scandium, which was then left out of the family": "an error in a change of 0.25 eV, against a bar of 0.09 and 0.17 for predicting no change"}}, "limits": "The atoms are at rest and the interfaces abrupt. Each layer is taken as coherent and uniform, whether or not it could be grown so. This method's gaps are mostly too small, by up to about 0.3 eV in cubic III–V compounds, 0.5 in cubic II–VI ones and 0.9 in ZnO, so it can close a narrow gap that is really open. On this polar face the layers' polarisation gives them fields. The barriers are the steps at the interfaces, without those. An alloy's small cell can split its top valence bands without any strain, which lifts its valence edge. The small cell also mixes the valleys, so the conduction edge can lie 0.3 eV above the cell's lowest level, and is then uncertain by about 0.1. The line-up is the mean over two cuts of the alloy's cell, of which the first is shown.", "definition": "A barrier is the step in energy that a carrier meets in passing from the first layer into the second, as the mean of the superlattice's two interfaces. For electrons it is the second layer's conduction edge less the first's, and for holes the first layer's valence edge less the second's.", "barriers_eV": {"HSE06": {"electrons": -0.812, "holes": -0.288}, "HSE06 with spin–orbit coupling": {"electrons": -0.812, "holes": -0.29}}, "alignment_as_calculated": "of type I, with both carriers in the second layer, though its smaller barrier is near enough to zero for the method's error to change the type", "fields_along_0001_in_the_superlattices_layers_MV_per_cm": [4.1, -3.7], "first_layer": {"material": "Al0.9375Ga0.0625N", "cell": "one special quasirandom structure of 32 atoms", "unstrained_a_by_Vegards_law_A": 3.107, "mean_strain_in_plane_percent": 1.45, "strain_along_growth_axis_percent": -0.78, "mean_tensile_stress_in_plane_GPa": 6.8, "mean_bond_lengths_A": {"Al–N": 1.903, "Ga–N": 1.954}, "band_gap_eV": {"HSE06": 5.132, "HSE06 with spin–orbit coupling": 5.132}, "HSE06_valleys_above_conduction_edge_eV": {"Γ": [0.0], "U": [0.99, 0.99, 0.99], "K": [1.21], "M": [1.65, 1.65, 1.65]}, "r2SCAN_splitting_of_top_two_valence_bands_by_strain_and_the_cells_low_symmetry_eV": 0.344, "structure_before_relaxing": {"cell_A": [[6.304, 0.0, 0.0], [-3.152, 5.459, 0.0], [0.0, 0.0, 9.88]], "symbols": ["Al", "N", "Al", "N", "Al", "N", "Al", "N", "Al", "N", "Al", "N", "Al", "N", "Al", "N", "Al", "N", "Al", "N", "Al", "N", "Al", "N", "Al", "N", "Al", "N", "Al", "N", "Ga", "N"], "positions_A": [[-0.0, 1.82, 1.235], [-0.0, 1.82, 3.088], [1.576, 0.91, 3.705], [1.576, 0.91, 0.618], [-0.0, 1.82, 6.175], [-0.0, 1.82, 8.028], [1.576, 0.91, 8.645], [1.576, 0.91, 5.558], [-1.576, 4.55, 1.235], [-1.576, 4.55, 3.088], [-0.0, 3.64, 3.705], [-0.0, 3.64, 0.618], [-1.576, 4.55, 6.175], [-1.576, 4.55, 8.028], [-0.0, 3.64, 8.645], [-0.0, 3.64, 5.558], [3.152, 1.82, 1.235], [3.152, 1.82, 3.088], [4.728, 0.91, 3.705], [4.728, 0.91, 0.618], [3.152, 1.82, 6.175], [3.152, 1.82, 8.028], [4.728, 0.91, 8.645], [4.728, 0.91, 5.558], [1.576, 4.55, 1.235], [1.576, 4.55, 3.088], [3.152, 3.64, 3.705], [3.152, 3.64, 0.618], [1.576, 4.55, 6.175], [1.576, 4.55, 8.028], [3.152, 3.64, 8.645], [3.152, 3.64, 5.558]]}, "structure_after_relaxing": {"cell_A": [[6.304, 0.0, 0.0], [-3.152, 5.459, 0.0], [0.0, 0.0, 9.889]], "symbols": ["Al", "N", "Al", "N", "Al", "N", "Al", "N", "Al", "N", "Al", "N", "Al", "N", "Al", "N", "Al", "N", "Al", "N", "Al", "N", "Al", "N", "Al", "N", "Al", "N", "Al", "N", "Ga", "N"], "positions_A": [[0.0, 1.82, 1.211], [0.0, 1.82, 3.112], [1.574, 0.911, 3.684], [1.576, 0.91, 0.644], [0.0, 1.82, 6.154], [0.0, 1.82, 8.062], [1.576, 0.91, 8.628], [1.573, 0.912, 5.582], [-1.57, 4.553, 1.222], [-1.573, 4.551, 3.122], [0.0, 3.638, 3.684], [0.0, 3.64, 0.644], [-1.574, 4.551, 6.143], [-1.541, 4.57, 8.04], [-0.0, 3.639, 8.628], [0.0, 3.636, 5.582], [3.152, 1.813, 1.222], [3.152, 1.816, 3.122], [4.73, 0.911, 3.684], [4.728, 0.91, 0.644], [3.152, 1.817, 6.143], [3.152, 1.779, 8.04], [4.728, 0.91, 8.628], [4.731, 0.912, 5.582], [1.57, 4.553, 1.222], [1.573, 4.551, 3.122], [3.152, 3.64, 3.679], [3.152, 3.64, 0.702], [1.574, 4.551, 6.143], [1.541, 4.57, 8.04], [3.152, 3.64, 8.63], [3.152, 3.64, 5.584]]}}, "second_layer": {"material": "Al0.375Ga0.625N", "cell": "one special quasirandom structure of 32 atoms", "unstrained_a_by_Vegards_law_A": 3.152, "mean_strain_in_plane_percent": 0.0, "strain_along_growth_axis_percent": 0.16, "mean_tensile_stress_in_plane_GPa": 0.3, "mean_bond_lengths_A": {"Al–N": 1.895, "Ga–N": 1.944}, "band_gap_eV": {"HSE06": 4.031, "HSE06 with spin–orbit coupling": 4.03}, "HSE06_valleys_above_conduction_edge_eV": {"Γ": [0.0], "U": [1.65, 1.65, 1.66], "K": [2.25], "M": [2.52, 2.52, 2.52]}, "r2SCAN_splitting_of_top_two_valence_bands_by_strain_and_the_cells_low_symmetry_eV": 0.026, "structure_before_relaxing": {"cell_A": [[6.304, 0.0, 0.0], [-3.152, 5.459, 0.0], [0.0, 0.0, 10.204]], "symbols": ["Al", "N", "Ga", "N", "Ga", "N", "Al", "N", "Ga", "N", "Al", "N", "Ga", "N", "Ga", "N", "Ga", "N", "Ga", "N", "Ga", "N", "Al", "N", "Ga", "N", "Ga", "N", "Al", "N", "Al", "N"], "positions_A": [[-0.0, 1.82, 1.276], [-0.0, 1.82, 3.189], [1.576, 0.91, 3.826], [1.576, 0.91, 0.638], [-0.0, 1.82, 6.378], [-0.0, 1.82, 8.291], [1.576, 0.91, 8.928], [1.576, 0.91, 5.74], [-1.576, 4.55, 1.276], [-1.576, 4.55, 3.189], [-0.0, 3.64, 3.826], [-0.0, 3.64, 0.638], [-1.576, 4.55, 6.378], [-1.576, 4.55, 8.291], [-0.0, 3.64, 8.928], [-0.0, 3.64, 5.74], [3.152, 1.82, 1.276], [3.152, 1.82, 3.189], [4.728, 0.91, 3.826], [4.728, 0.91, 0.638], [3.152, 1.82, 6.378], [3.152, 1.82, 8.291], [4.728, 0.91, 8.928], [4.728, 0.91, 5.74], [1.576, 4.55, 1.276], [1.576, 4.55, 3.189], [3.152, 3.64, 3.826], [3.152, 3.64, 0.638], [1.576, 4.55, 6.378], [1.576, 4.55, 8.291], [3.152, 3.64, 8.928], [3.152, 3.64, 5.74]]}, "structure_after_relaxing": {"cell_A": [[6.304, 0.0, 0.0], [-3.152, 5.459, 0.0], [0.0, 0.0, 10.22]], "symbols": ["Al", "N", "Ga", "N", "Ga", "N", "Al", "N", "Ga", "N", "Al", "N", "Ga", "N", "Ga", "N", "Ga", "N", "Ga", "N", "Ga", "N", "Al", "N", "Ga", "N", "Ga", "N", "Al", "N", "Al", "N"], "positions_A": [[-0.002, 1.816, 1.258], [-0.003, 1.859, 3.161], [1.571, 0.914, 3.815], [1.538, 0.928, 0.618], [-0.001, 1.824, 6.393], [0.001, 1.781, 8.342], [1.573, 0.911, 8.943], [1.578, 0.913, 5.758], [-1.58, 4.55, 1.263], [-1.544, 4.528, 3.218], [0.002, 3.634, 3.821], [0.002, 3.601, 0.66], [-1.57, 4.547, 6.391], [-1.606, 4.571, 8.346], [0.005, 3.64, 8.937], [0.036, 3.657, 5.728], [3.154, 1.821, 1.236], [3.155, 1.822, 3.184], [4.732, 0.911, 3.826], [4.766, 0.926, 0.608], [3.153, 1.818, 6.416], [3.152, 1.816, 8.379], [4.732, 0.904, 8.931], [4.727, 0.872, 5.78], [1.579, 4.552, 1.264], [1.543, 4.531, 3.212], [3.149, 3.64, 3.837], [3.149, 3.646, 0.586], [1.571, 4.548, 6.389], [1.606, 4.57, 8.29], [3.146, 3.644, 8.918], [3.118, 3.656, 5.79]]}}, "superlattice_before_relaxing": {"cell_A": [[6.304, 0.0, 0.0], [-3.152, 5.459, 0.0], [0.0, 0.0, 30.163]], "symbols": ["Al", "N", "Al", "N", "Al", "N", "Al", "N", "Al", "N", "Al", "N", "Al", "N", "Al", "N", "Al", "N", "Al", "N", "Al", "N", "Al", "N", "Al", "N", "Al", "N", "Al", "N", "Ga", "N", "Al", "N", "Al", "N", "Al", "N", "Al", "N", "Al", "N", "Al", "N", "Al", "N", "Al", "N", "Al", "N", "Ga", "N", "Ga", "N", "Al", "N", "Ga", "N", "Al", "N", "Ga", "N", "Ga", "N", "Ga", "N", "Ga", "N", "Ga", "N", "Al", "N", "Ga", "N", "Ga", "N", "Al", "N", "Al", "N", "Al", "N", "Ga", "N", "Ga", "N", "Al", "N", "Ga", "N", "Ga", "N", "Ga", "N", "Ga", "N"], "positions_A": [[0.0, 1.82, 1.211], [0.0, 1.82, 3.112], [1.574, 0.911, 3.684], [1.576, 0.91, 0.644], [0.0, 1.82, 6.154], [0.0, 1.82, 8.062], [1.576, 0.91, 8.628], [1.573, 0.912, 5.582], [-1.57, 4.553, 1.222], [-1.573, 4.551, 3.122], [0.0, 3.638, 3.684], [0.0, 3.64, 0.644], [-1.574, 4.551, 6.143], [-1.541, 4.57, 8.04], [0.0, 3.639, 8.628], [0.0, 3.636, 5.582], [3.152, 1.813, 1.222], [3.152, 1.816, 3.122], [4.73, 0.911, 3.684], [4.728, 0.91, 0.644], [3.152, 1.817, 6.143], [3.152, 1.779, 8.04], [4.728, 0.91, 8.628], [4.731, 0.912, 5.582], [1.57, 4.553, 1.222], [1.573, 4.551, 3.122], [3.152, 3.64, 3.679], [3.152, 3.64, 0.702], [1.574, 4.551, 6.143], [1.541, 4.57, 8.04], [3.152, 3.64, 8.63], [3.152, 3.64, 5.584], [0.0, 1.82, 11.099], [0.0, 1.82, 13.001], [1.574, 0.911, 13.573], [1.576, 0.91, 10.533], [-1.57, 4.553, 11.111], [-1.573, 4.551, 13.011], [0.0, 3.638, 13.573], [0.0, 3.64, 10.533], [3.152, 1.813, 11.111], [3.152, 1.816, 13.011], [4.73, 0.911, 13.573], [4.728, 0.91, 10.533], [1.57, 4.553, 11.111], [1.573, 4.551, 13.011], [3.152, 3.64, 13.568], [3.152, 3.64, 10.591], [-0.002, 1.816, 16.091], [-0.003, 1.859, 17.994], [1.571, 0.914, 18.648], [1.538, 0.928, 15.451], [-0.001, 1.824, 21.226], [0.001, 1.781, 23.175], [1.573, 0.911, 23.776], [1.578, 0.913, 20.591], [-1.58, 4.55, 16.096], [-1.544, 4.528, 18.052], [0.002, 3.634, 18.654], [0.002, 3.601, 15.493], [-1.57, 4.547, 21.224], [-1.606, 4.571, 23.18], [0.005, 3.64, 23.771], [0.036, 3.657, 20.561], [3.154, 1.821, 16.069], [3.155, 1.822, 18.017], [4.732, 0.911, 18.659], [4.766, 0.926, 15.441], [3.153, 1.818, 21.249], [3.152, 1.816, 23.212], [4.732, 0.904, 23.764], [4.727, 0.872, 20.613], [1.579, 4.552, 16.097], [1.543, 4.531, 18.045], [3.149, 3.64, 18.67], [3.149, 3.646, 15.419], [1.571, 4.548, 21.222], [1.606, 4.57, 23.123], [3.146, 3.644, 23.751], [3.118, 3.656, 20.623], [-0.002, 1.816, 26.311], [-0.003, 1.859, 28.214], [1.571, 0.914, 28.868], [1.538, 0.928, 25.671], [-1.58, 4.55, 26.316], [-1.544, 4.528, 28.272], [0.002, 3.634, 28.874], [0.002, 3.601, 25.713], [3.154, 1.821, 26.289], [3.155, 1.822, 28.237], [4.732, 0.911, 28.879], [4.766, 0.926, 25.661], [1.579, 4.552, 26.317], [1.543, 4.531, 28.265], [3.149, 3.64, 28.89], [3.149, 3.646, 25.639]]}, "superlattice_after_relaxing": {"cell_A": [[6.304, 0.0, 0.0], [-3.152, 5.459, 0.0], [0.0, 0.0, 30.163]], "symbols": ["Al", "N", "Al", "N", "Al", "N", "Al", "N", "Al", "N", "Al", "N", "Al", "N", "Al", "N", "Al", "N", "Al", "N", "Al", "N", "Al", "N", "Al", "N", "Al", "N", "Al", "N", "Ga", "N", "Al", "N", "Al", "N", "Al", "N", "Al", "N", "Al", "N", "Al", "N", "Al", "N", "Al", "N", "Al", "N", "Ga", "N", "Ga", "N", "Al", "N", "Ga", "N", "Al", "N", "Ga", "N", "Ga", "N", "Ga", "N", "Ga", "N", "Ga", "N", "Al", "N", "Ga", "N", "Ga", "N", "Al", "N", "Al", "N", "Al", "N", "Ga", "N", "Ga", "N", "Al", "N", "Ga", "N", "Ga", "N", "Ga", "N", "Ga", "N"], "positions_A": [[-0.0, 1.826, 1.221], [-0.0, 1.823, 3.111], [1.574, 0.909, 3.684], [1.574, 0.912, 0.668], [-0.0, 1.819, 6.156], [-0.0, 1.819, 8.055], [1.576, 0.91, 8.629], [1.573, 0.91, 5.575], [-1.57, 4.546, 1.215], [-1.573, 4.548, 3.111], [-0.001, 3.638, 3.69], [-0.001, 3.635, 0.608], [-1.574, 4.551, 6.148], [-1.542, 4.569, 8.036], [-0.0, 3.639, 8.628], [-0.0, 3.637, 5.578], [3.151, 1.819, 1.23], [3.151, 1.819, 3.119], [4.729, 0.909, 3.684], [4.728, 0.912, 0.67], [3.152, 1.817, 6.145], [3.152, 1.779, 8.034], [4.728, 0.91, 8.629], [4.73, 0.91, 5.575], [1.569, 4.545, 1.215], [1.572, 4.548, 3.111], [3.151, 3.64, 3.685], [3.151, 3.638, 0.675], [1.574, 4.551, 6.148], [1.541, 4.57, 8.036], [3.152, 3.639, 8.639], [3.152, 3.64, 5.58], [0.0, 1.819, 11.098], [0.001, 1.819, 12.99], [1.571, 0.911, 13.58], [1.577, 0.91, 10.525], [-1.569, 4.554, 11.114], [-1.57, 4.553, 13.005], [-0.0, 3.635, 13.573], [-0.0, 3.64, 10.525], [3.152, 1.811, 11.117], [3.152, 1.813, 13.009], [4.733, 0.911, 13.578], [4.727, 0.91, 10.525], [1.568, 4.554, 11.114], [1.57, 4.553, 13.005], [3.152, 3.641, 13.559], [3.152, 3.639, 10.59], [-0.001, 1.824, 16.097], [-0.002, 1.863, 18.005], [1.57, 0.913, 18.649], [1.538, 0.928, 15.476], [-0.001, 1.824, 21.226], [0.001, 1.782, 23.181], [1.573, 0.912, 23.77], [1.577, 0.913, 20.599], [-1.572, 4.546, 16.097], [-1.541, 4.527, 18.061], [0.004, 3.635, 18.661], [-0.0, 3.597, 15.463], [-1.57, 4.547, 21.224], [-1.606, 4.571, 23.186], [0.006, 3.641, 23.766], [0.037, 3.657, 20.572], [3.154, 1.82, 16.085], [3.155, 1.822, 18.035], [4.734, 0.91, 18.658], [4.767, 0.929, 15.472], [3.154, 1.818, 21.243], [3.152, 1.817, 23.216], [4.732, 0.905, 23.76], [4.729, 0.871, 20.62], [1.573, 4.547, 16.092], [1.541, 4.529, 18.051], [3.149, 3.642, 18.67], [3.153, 3.642, 15.446], [1.572, 4.549, 21.223], [1.607, 4.571, 23.129], [3.147, 3.644, 23.748], [3.118, 3.657, 20.63], [-0.001, 1.816, 26.301], [-0.001, 1.858, 28.209], [1.569, 0.914, 28.868], [1.538, 0.929, 25.669], [-1.58, 4.553, 26.304], [-1.544, 4.531, 28.267], [-0.001, 3.632, 28.86], [0.002, 3.602, 25.716], [3.153, 1.82, 26.282], [3.152, 1.821, 28.236], [4.734, 0.914, 28.87], [4.766, 0.926, 25.663], [1.578, 4.554, 26.31], [1.543, 4.532, 28.27], [3.152, 3.64, 28.878], [3.149, 3.646, 25.642]]}, "run_times": ["r²SCAN+rVV10 relaxation of a strained layer in VASP, 2 runs (32 atoms): 858 to 1,566 s each on 16 vCPUs (AMD EPYC).", "r²SCAN and HSE06 levels of a strained layer in VASP, 2 runs (32 atoms): 1,024 to 2,081 s each on 16 vCPUs (AMD EPYC, Intel Xeon).", "r²SCAN levels of a strained layer, without and with spin–orbit coupling, in VASP, 2 runs (32 atoms): 461 to 710 s each on 16 vCPUs (AMD EPYC, Intel Xeon).", "r²SCAN relaxation of the superlattice in VASP, 2 runs (96 atoms): 800 to 1,067 s each on 60 vCPUs (AMD EPYC)."]}